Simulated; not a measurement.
{"formula": "ZnCo3O7", "space_group": "R-3", "property": "band gap", "method": {"name": "HSE06, without phonons or spin–orbit coupling", "program": "dft", "known_error": "In our tests on 44 magnetic insulators of 3d metals, HSE06 missed the measured gap, mostly an edge of absorption, by 0.7 eV on average, and was usually too wide."}, "notes": ["Coordinates of k are in the reciprocal axes of the conventional cell.", "The remaining notes are on the crystal's structure and ground state.", "r²SCAN+U can choose the wrong magnetic order, or give one to a crystal that really has none."], "caution": "The crystal's structure or ground state is in some doubt; see the notes after the results.", "values": {"band_gap_eV": 2.31, "gap_type": "indirect, but nearly direct", "least_direct_gap_eV": 2.33, "least_direct_gap_at": "zone-boundary point k = (0.5, 0, 0.5)", "sizes_of_the_largest_moments_within_atomic_spheres_μB": {"Co": 0.95}}, "structure": {"cell": {"a": 7.416, "c": 14.065}, "sites": [["Zn", "6c", 0, 0, 0.1285], ["Co", "18f", 0.0469, 0.242, 0.664], ["O", "6c", 0, 0, 0.2673], ["O", "18f", 0.0493, 0.2398, 0.4009], ["O", "18f", 0.0554, 0.2615, 0.9288]], "relaxed_in": "r²SCAN+U (U = 2.3 eV on Co)", "starting_structure": "a guess, made by putting other elements into another crystal's structure, and relaxing or resizing it with learned potentials"}, "ground_state": {"method": "r²SCAN+U", "program": "dft", "energy_above_hull_meV_per_atom": 168, "band_gap_eV": 1.36, "magnetic_order": "antiferromagnetic"}, "notes_on_the_results": {"notes": ["The remaining notes are on the crystal's structure and ground state.", "In its magnetic order, a distortion strains the crystal by up to 0.3% and shifts atoms by up to 0.02 Å, which is averaged out in the structure that is given."]}, "run_times": {"this_property": ["HSE06 single point with band energies (22 atoms, 36 k-points, bands at 9 k-points, spin-polarised): 3.0 min on 16 vCPUs (AMD EPYC)."]}}